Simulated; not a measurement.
{"material": "P6/mmm ScB₂(0001) on R-3m B₁₃C₂(0001)", "family": "joints between two conductors", "design": {"substrate": "B13C2", "film": "ScB2", "fit": 1}, "method": "One abrupt interface between two stoichiometric slabs in vacuum, at 0 K, with the film strained to the substrate. Indices are on the axes of each space group's standard setting. Each crystal was relaxed beforehand in r²SCAN+rVV10 in VASP. The learned potential PET-MAD ranked its faces and endings, and with D3 chose the arrangement, and but for magnetic metals and some other magnets set the film's thinning and inner displacements and each slab's far face, which DFT holds as they are. r²SCAN+rVV10 in our DFT code (PAW, 480 eV, dipole correction) relaxed up to 6 Å on each side of the interface, and the same atoms of each slab alone, for up to three pairs of endings. The values are those of the pair with the highest work of separation less the cost of its two cuts, which is the potential's less what the bare slabs gain in DFT.", "check_against_measurements": {"summary": "The works were compared with published values for 30 pairs. The 6 pairs of solid elements, whose values rest on estimated surface energies, were 0.27 J/m² off (root mean square), but the 24 of a metal on a carbide, nitride or boride, mostly measured as liquid drops and then raised by 28% (the median by which the solid metals' calculated surface energies exceed their liquids' measured surface tensions), were 1.3 J/m² too high on average, and their differences hardly beat predicting none (1.15 against 1.26 J/m²). The work functions of 41 faces, nearly all of elements, were 0.31 eV off, and 0.11 eV too low on average. Works between other compounds, and the distance, are unchecked. About a fifth of the library was added after this comparison: most of its magnets, ordered alloys and semimetals, every crystal of over 24 atoms, and those with Pr, Nd or a noble gas.", "properties": {"work of separation": {"bar": "missed, with an error in a change of 1.18 J/m², against a bar of 0.45 and 1.44 for predicting no change", "least_change_taken_as_resolved": "1.45 J/m²"}, "contact potential": {"bar": "missed, with an error in a change of 0.41 eV, against a bar of 0.30 and 0.82 for predicting no change", "least_change_taken_as_resolved": "0.45 eV"}}}, "warnings": ["Nothing tests how far the two crystals would react in time, or whether this interface could be grown. Other faces, endings or oxygen contents can give very different values."], "substrate": {"formula": "B13C2", "space_group": "R-3m", "lattice_lengths_A": [5.644, 5.644, 12.078], "face": "(0001)", "cells_in_the_ending": 1, "outer_planes_before_relaxing": "B, B₃ at 0.6 Å, B₃C at 1.6 Å, B₃C at 2.4 Å", "on_the_relaxed_bare_face": "each element's outermost atom lies at a depth of 0.0 Å for B and 1.0 Å for C", "bare_work_function_eV": 5.29}, "film": {"formula": "ScB2", "space_group": "P6/mmm", "lattice_lengths_A": [3.143, 3.143, 3.53], "face": "(0001)", "cells_in_the_ending": 1, "outer_planes_before_relaxing": "Sc, B₂ at 1.8 Å", "on_the_relaxed_bare_face": "each element's outermost atom lies at a depth of 0.0 Å for Sc and 1.7 Å for B", "note": "The lattice lengths are the unstrained crystal's, and the bare levels the strained film's.", "bare_work_function_eV": 4.15}, "fit": "3 cells of ScB₂(0001) on 1 of B₁₃C₂(0001), with [01-10] along [11-20], in 27.6 Å² and 81 atoms; the film is strained by +3.7% and +3.7% in the plane and −1.0% along its normal", "values": {"work_of_separation_J_per_m2": 4.82, "shortest_distance_across_A": 2.3, "contact_potential_eV": -1.13}, "standard_errors": {"work_of_separation_J_per_m2": 0.02, "contact_potential_eV": 0.7, "shortest_distance_across_A": 0.2}, "definitions": {"work_of_separation_J_per_m2": "The energy to part the interface into two relaxed slabs, with the film still strained.", "shortest_distance_across_A": "The shortest distance between an atom of the substrate and one of the film.", "contact_potential_eV": "The film's work function less the substrate's, on the bare faces that join.", "standard_errors": "Rough allowances for tied endings, a field in a slab, charge in r²SCAN's bands or a semimetal's gap on the k-mesh. They aren't statistical, and leave out the method's own error."}, "search": ["the learned potential PET-MAD, with D3's dispersion, relaxed 48 placings of 6 pairs of endings, and has a work of separation of 4.98 J/m² for this one", "B₁₃C₂ ends, before relaxing and in one cell of its face, in B, B₃ at 0.6 Å, B₃C at 1.6 Å, B₃C at 2.4 Å", "ScB₂ ends, before relaxing and in one cell of its face, in Sc, B₂ at 1.8 Å"], "other_endings": ["in the same DFT with ScB₂ ending in B₂, Sc at 1.8 Å, which ranks 0.03 J/m² behind: contact potential +0.26 eV and work of separation 4.77 J/m², with a bare work function of 5.55 eV for ScB₂ and B–B nearest across (its joined cell's furthest atom, of B, moved 0.15 Å)", "in the same DFT with B₁₃C₂ ending in B₃, B₃C at 1.0 Å, B₃C at 1.7 Å, B₃ at 2.7 Å, which ranks 0.85 J/m² behind: contact potential −0.83 eV and work of separation 3.99 J/m², with a bare work function of 4.99 eV for B₁₃C₂ and Sc–C nearest across (its joined cell's furthest atom, of Sc, moved 0.32 Å)", "another pair of endings ties with the first, in this ranking or in the potential's alone, so its values could have come first"], "bonding": "shortest distance across 2.30 Å (Sc–B, the film's atom first); contacts within 1.17 times their covalent radii and 0.7 Å of both atoms' shortest: Sc–B 39.9 per nm² at 2.30–2.86 Å, Sc–C 3.6 per nm² at 2.52 Å", "structure": {"cell_A": [[5.644, 0.0, 0.0], [-2.822, 4.888, 0.0], [0.0, 0.0, 38.4]], "symbols": "B B B C B B B B B B C B B B B B B B C B B B B B B C B B B B B B B C B B B B B B C B B B B B B Sc B B Sc B B Sc B B Sc B B Sc B B Sc B B Sc B B Sc B B Sc B B Sc B B Sc B B Sc", "substrate_atoms": 45, "positions_from_the_learned_potential_A": [[0.0, 4.21, 6.89], [-0.81, 2.8, 6.88], [0.82, 2.8, 6.88], [-0.0, 0.01, 7.68], [0.0, 1.54, 7.78], [1.49, 4.12, 7.79], [-1.49, 4.13, 7.79], [2.82, 0.08, 8.43], [4.17, 2.41, 8.42], [1.48, 2.41, 8.42], [2.82, 1.64, 8.74], [0.0, 2.2, 9.47], [0.92, 3.79, 9.48], [-0.92, 3.79, 9.48], [2.82, 1.65, 10.18], [0.0, 1.05, 10.79], [1.91, 4.36, 10.8], [-1.91, 4.36, 10.79], [2.82, 1.63, 11.6], [2.82, 3.21, 11.88], [1.45, 0.84, 11.88], [4.19, 0.84, 11.88], [0.0, 1.68, 12.48], [1.37, 4.05, 12.48], [-1.37, 4.05, 12.48], [0.0, 3.26, 12.75], [2.82, 3.84, 13.52], [0.92, 0.52, 13.57], [4.73, 0.51, 13.56], [0.05, 3.42, 14.17], [2.83, 2.67, 14.77], [1.91, 1.13, 14.89], [3.75, 1.12, 14.89], [0.02, 3.38, 15.62], [2.85, 0.04, 16.06], [-1.32, 2.52, 15.81], [1.36, 2.52, 15.86], [2.85, 3.42, 16.31], [1.37, 0.88, 16.61], [4.33, 0.87, 16.62], [0.03, 0.05, 16.93], [2.85, 0.82, 17.69], [3.78, 2.35, 17.45], [1.94, 2.32, 17.57], [2.86, 3.75, 18.01], [2.43, 3.86, 31.52], [4.31, 0.6, 31.52], [0.55, 0.61, 29.97], [2.43, 3.86, 28.17], [4.32, 0.61, 28.17], [0.55, 0.61, 26.45], [2.43, 3.87, 24.7], [4.31, 0.61, 24.7], [0.55, 0.61, 22.97], [2.42, 3.9, 21.24], [4.34, 0.57, 21.19], [0.64, 0.67, 19.34], [2.43, 0.61, 31.52], [1.49, 2.23, 31.52], [3.37, 2.23, 29.97], [2.43, 0.61, 28.17], [1.49, 2.24, 28.17], [3.37, 2.24, 26.45], [2.43, 0.61, 24.7], [1.49, 2.24, 24.7], [3.37, 2.24, 22.96], [2.41, 0.56, 21.24], [1.46, 2.24, 21.22], [3.31, 2.22, 19.69], [-0.39, 2.24, 31.52], [-1.33, 3.86, 31.52], [0.55, 3.86, 29.97], [-0.39, 2.24, 28.17], [-1.33, 3.87, 28.17], [0.55, 3.87, 26.45], [-0.39, 2.24, 24.7], [-1.33, 3.87, 24.7], [0.55, 3.87, 22.97], [-0.36, 2.24, 21.18], [-1.31, 3.9, 21.2], [0.57, 3.86, 19.38]], "relaxed_positions_A": [[0.0, 4.21, 6.89], [-0.81, 2.8, 6.88], [0.82, 2.8, 6.88], [-0.0, 0.01, 7.68], [0.0, 1.54, 7.78], [1.49, 4.12, 7.79], [-1.49, 4.13, 7.79], [2.82, 0.08, 8.43], [4.17, 2.41, 8.42], [1.48, 2.41, 8.42], [2.82, 1.64, 8.74], [0.0, 2.2, 9.47], [0.92, 3.79, 9.48], [-0.92, 3.79, 9.48], [2.82, 1.65, 10.18], [0.0, 1.05, 10.79], [1.91, 4.36, 10.8], [-1.91, 4.36, 10.79], [2.82, 1.63, 11.6], [2.82, 3.21, 11.88], [1.45, 0.84, 11.88], [4.19, 0.84, 11.88], [0.0, 1.68, 12.48], [1.37, 4.05, 12.48], [-1.37, 4.05, 12.48], [0.0, 3.26, 12.75], [2.82, 3.84, 13.53], [0.91, 0.52, 13.56], [4.73, 0.52, 13.56], [0.01, 3.36, 14.17], [2.82, 2.68, 14.78], [1.89, 1.12, 14.88], [3.76, 1.12, 14.87], [0.01, 3.35, 15.63], [2.84, 0.02, 16.03], [-1.34, 2.51, 15.84], [1.35, 2.51, 15.88], [2.84, 3.42, 16.34], [1.36, 0.86, 16.61], [4.32, 0.86, 16.61], [0.02, 0.05, 16.96], [2.83, 0.79, 17.69], [3.76, 2.32, 17.46], [1.92, 2.29, 17.57], [2.84, 3.72, 18.02], [2.38, 3.83, 31.52], [4.26, 0.57, 31.51], [0.5, 0.57, 29.96], [2.38, 3.83, 28.17], [4.26, 0.57, 28.17], [0.5, 0.57, 26.44], [2.38, 3.83, 24.69], [4.26, 0.57, 24.69], [0.5, 0.58, 22.96], [2.37, 3.87, 21.21], [4.28, 0.55, 21.21], [0.59, 0.64, 19.35], [2.38, 0.57, 31.52], [1.44, 2.2, 31.51], [3.32, 2.2, 29.96], [2.38, 0.57, 28.17], [1.44, 2.2, 28.17], [3.32, 2.2, 26.44], [2.38, 0.57, 24.69], [1.44, 2.2, 24.69], [3.32, 2.2, 22.98], [2.37, 0.53, 21.23], [1.42, 2.2, 21.21], [3.25, 2.18, 19.71], [-0.44, 2.2, 31.52], [-1.39, 3.82, 31.51], [0.5, 3.83, 29.96], [-0.44, 2.2, 28.17], [-1.38, 3.83, 28.17], [0.5, 3.83, 26.44], [-0.44, 2.2, 24.69], [-1.38, 3.83, 24.69], [0.5, 3.83, 22.97], [-0.43, 2.2, 21.17], [-1.37, 3.86, 21.2], [0.51, 3.81, 19.4]], "largest_force_eV_per_A": 0.018}, "run_times": ["structure search with the learned potential PET-MAD and D3 (81 atoms): 237 s on 16 vCPUs (Intel Xeon).", "r²SCAN+rVV10 relaxation of a slab in our DFT code, 7 runs (36 to 81 atoms): 38 to 519 s each on 16 vCPUs (AMD EPYC, Intel Xeon).", "r²SCAN+rVV10 single point of a slab in our DFT code, 7 runs (36 to 81 atoms): 38 to 138 s each on 16 vCPUs (Intel Xeon)."]}